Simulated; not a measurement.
{"step": "Al(CH3CH(CH2)CH3)2(Me-amd)* → Al(CH3CH(CH2)CH3)(Me-amd)* + CH3CH(CH2)CH3*", "abbreviations": {"CH3CH(CH2)CH3": "isobutyl, C4H9", "Me-amd": "N,N'-dimethylacetamidinate, C4H9N2"}, "face": "η₂-CuAl(001)", "about": "Part of a network of reactions for the thermal atomic layer deposition of CuAl on itself. The slab was cut from the crystal at rev-vdW-DF2's lattice (a = 12.064, b = 4.085, c = 6.914 Å), and is 11.3 Å thick, with its lowest 70% of atoms held and Al and Cu outermost. That cell is monoclinic, with β = 124.9°. In rev-vdW-DF2 it had the lowest surface energy of 43 endings of 6 low-index faces that aren't polar, each in its smallest cell, at chemical potentials midway between those of the film's equilibria with its two neighbouring solids. In rev-vdW-DF2's tests of this slab with Cl, CO and an adatom, a finer k-mesh than the energies' moved an energy of adsorption by up to 0.02 eV (1.6%), a wider cell (where the site was the same) by 0.01 eV (1.1%), and more held layers by 0.05 eV (3.6%), where the percentages are of those energies' mean size. The film is taken to be this form of the crystal, though it may grow in another, or be amorphous.", "method": "Plane-wave PAW DFT in our DFT code. rev-vdW-DF2 made the structures and vibrations, from starts that learned potentials proposed, and r²SCAN+rVV10, optB88-vdW and RPBE are single points on those structures. optB88-vdW is close kin to rev-vdW-DF2, so their agreement shows little, and RPBE has no dispersion, so it binds large fragments too weakly. A star marks what is adsorbed. Each fragment is alone in its cell on a clean face, where a film that grows is crowded and rough. Energies are electronic, with no zero-point energy unless they say so. The slab is Al72Cu66, with its lowest 96 atoms held, in a cell of 1.48 nm² by 30 Å, with a dipole correction. Its k-mesh is 2×2 shifted for structures and 3×3 shifted for energies, which are extrapolated from a Gaussian smearing of 0.2 eV. Each energy had a search for lower electronic states. rev-vdW-DF2's also tested for a magnet, and the other methods have spin only where it found one. Wavenumbers are with the slab held still, so by the reduced mass the stretch of a bond to one of its atoms is too low, by up to about half where that atom is much the lighter. Reactants and products are each at their lowest found, and apart, from runs that aren't among those timed here. Free molecules and solids were relaxed in rev-vdW-DF2 too, in cells and meshes of their own, and each method has one cutoff for them and the slab. Atoms count as bonded within 1.22 times the sum of their covalent radii plus 0.1 Å, and hollows of different stacking aren't told apart.", "search": "The learned potential PET-MAD began 18 scans and 40 guesses with the bonds half made, and refined the lowest, which it also tried at 24 other places. Another learned potential climbed from 32 copies of the lowest tops. DFT tried 4 of the lowest paths, and a lower one may exist. Moves between sites and conformers are taken to be faster than the step. One calculator jumped between all these structures, which is the likely cause of any warning on its trajectory's energy.", "known_errors": ["Against 15 barriers of small molecules on Ru, Rh, Ir and NiAl, derived from measurements (three are those of functionals that match molecular beams, one of them RPBE), the mean absolute error was 0.41 eV (46% of the mean size) in rev-vdW-DF2, 0.50 (55%) in r²SCAN+rVV10, 0.35 (39%) in optB88-vdW and 0.16 (18%) in RPBE. On average rev-vdW-DF2 put the 7 from the gas 0.56 eV (77%) too low, the 5 splittings on the surface 0.29 eV (31%) too low and the 3 recombinations 0.28 eV (22%) too high. In rev-vdW-DF2, 29 differences between them of over 0.2 eV (0.87 on average) were 58% off, and 86% had the right sign. So rev-vdW-DF2 missed our pass mark (0.2 eV and 25%, with differences under 50% off and 85% right in sign). RPBE met it. Trends between faces are barely tested. No measured case had a halogen, a precursor or a large ligand, or was on Mo or a silicide.", "In all 26 whole reactions that were checked against tabulated enthalpies (of metal halides, carbonyls and RuO₄), all four methods put the way from the gaseous precursor to the film too far uphill, by a mean 1.6 to 1.9 eV a molecule (47% to 57% of the mean size). Their spread doesn't show this error, and how it's shared among the steps is unknown.", "A random 162 steps were searched again on PET-MAD alone, about three times as hard and from another seed. In rev-vdW-DF2 its top was over 0.1 eV lower (about 14% of a typical barrier) in 24, and that much higher in 11. Only 10 of the lower ones were converged saddles that lead to the products, and those were at most 0.5 eV lower.", "As a test of the program alone, VASP made r²SCAN+rVV10 single points on the same structures for 1099 steps of smaller fragments without spin. Its barriers differed from our DFT code's by a mean 0.004 eV (0.6% of their mean size), and by at most 0.03."], "outcome": "The top is a saddle that was converged on DFT's forces, with a negative curvature along its mode. DFT relaxations from its two sides gave the structures before and after it. Those could stop at 0.05 eV/Å, so either may be a shelf and no true minimum.", "top_above_the_reactants_eV": {"rev-vdW-DF2": 0.42, "r²SCAN+rVV10": 0.33, "optB88-vdW": 0.5, "RPBE": 0.41, "range": "0.17 eV, 41% of their mean size (0.17 eV without RPBE)"}, "top_above_the_free_molecule_eV": {"rev-vdW-DF2": -1.6, "r²SCAN+rVV10": -1.76, "optB88-vdW": -1.77, "RPBE": 0.56, "range": "2.33 eV, 164% of their mean size (0.17 eV without RPBE)", "signs": "differ, but only by RPBE's"}, "reaction_energy_eV": {"rev-vdW-DF2": -1.0, "r²SCAN+rVV10": -1.02, "optB88-vdW": -0.98, "RPBE": -1.02, "range": "0.04 eV, 4% of their mean size (0.04 eV without RPBE)", "signs": "agree"}, "rates": {"about": "By transition-state theory, at kT/h over the highest in free energy of the top and the two sides, with no tunnelling, diffusion or count of equivalent paths. Where two fragments meet, a constant is per site, and is to be multiplied by both coverages. The adsorbate's atoms vibrate harmonically on a rigid slab, with imaginary modes and those under 50 cm⁻¹ raised to that, which understates the entropy of what is loosely bound.", "°C": [200, 300, 400], "forward": {"rev-vdW-DF2_zero_point_change_to_the_top_eV": 0.0, "rev-vdW-DF2_prefactor_over_the_top_at_300_°C_per_s": "1.1e+14", "log10_rate_constant_per_s": {"rev-vdW-DF2": [9.5, 10.4, 11.0], "r²SCAN+rVV10": [10.4, 11.1, 11.6], "optB88-vdW": [8.6, 9.6, 10.3], "RPBE": [9.6, 10.4, 11.0], "range": [1.8, 1.5, 1.3], "range_without_RPBE": [1.8, 1.5, 1.3]}}, "backward": {"rev-vdW-DF2_zero_point_change_to_the_top_eV": 0.03, "rev-vdW-DF2_prefactor_over_the_top_at_300_°C_per_s": "3.6e+13", "log10_rate_constant_per_s": {"rev-vdW-DF2": [-1.9, 0.8, 2.8], "r²SCAN+rVV10": [-1.2, 1.4, 3.2], "optB88-vdW": [-2.5, 0.3, 2.3], "RPBE": [-2.1, 0.7, 2.6], "range": [1.3, 1.1, 0.9], "range_without_RPBE": [1.3, 1.1, 0.9]}}, "from_the_gas": {"about": "Of an ideal gas that is trapped at every collision, and then either leaves or takes this step, on 15 sites a nm².", "collisions_per_site_and_s_at_10_Pa": [5400.0, 4900.0, 4500.0], "log10_chance_per_collision": {"rev-vdW-DF2": [0.0, 0.0, 0.0], "r²SCAN+rVV10": [0.0, 0.0, 0.0], "optB88-vdW": [0.0, 0.0, 0.0], "RPBE": [-14.6, -13.4, -12.5], "range": [14.6, 13.4, 12.5], "range_without_RPBE": [0.0, 0.0, 0.0]}}}, "in_rev-vdW-DF2": {"apart": {"Al(CH3CH(CH2)CH3)2(Me-amd)*": "N to 1 Al (×2); C to 1 Al", "Al(CH3CH(CH2)CH3)(Me-amd)*": "Al to 2 Al and 1 Cu; N to 1 Al (×2); C to 1 Al", "CH3CH(CH2)CH3*": "C to 1 Al"}, "along_the_path": {"before": {"eV_against_the_top_on_the_structures_mesh": -0.27, "parting_Al1–C15_Å": 2.02, "bonded": "Al to 1 Cu; N to 1 Al"}, "top": {"eV_against_the_top_on_the_structures_mesh": 0.0, "parting_Al1–C15_Å": 2.5, "bonded": "Al to 1 Al and 1 Cu; C to 1 Al; N to 1 Al"}, "after": {"eV_against_the_top_on_the_structures_mesh": -0.58, "parting_Al1–C15_Å": 4.47, "bonded": "Al to 2 Al and 1 Cu; C to 1 Al; N to 1 Al (×2)"}}, "at_the_top": {"bonds_to_the_slab_Å": {"Al1–Cu(s)": [2.34], "Al1–Al(s)": [2.87], "C15–Al(s)": [2.14], "N38–Al(s)": [1.97]}, "own_bonds_Å": {"Al1–C2": 2.01, "C2–C5": 1.54, "C5–C7": 1.53, "C5–C11": 1.53, "Al1–C15": 2.5, "C15–C18": 1.55, "C18–C20": 1.53, "C18–C24": 1.53, "Al1–N32": 1.96, "C28–N32": 1.47, "N32–C33": 1.34, "C33–C34": 1.51, "C33–N38": 1.34, "N38–C39": 1.47}, "bader_charge_e": -0.49, "bader_charges_e": {"Al1": 2.07, "C2": -0.66, "C5": 0.07, "C7": 0.01, "C11": 0.01, "C15": -0.74, "C18": 0.07, "C20": 0.02, "C24": 0.01, "C28": 0.31, "N32": -1.34, "C33": 1.01, "C34": 0.0, "N38": -1.35, "C39": 0.31}, "work_function_eV": {"clean": 4.1, "with_it": 3.25}, "d_band_centre_of_the_bonded_atoms_when_clean_eV": -3.42, "largest_move_of_a_slab_atom_Å": 0.53, "wavenumbers_cm-1": "58i 43 50 57 60 64 69 79 87 95 108 116 143 145 153 160 184 208 220 238 241 244 247 252 256 266 313 320 352 360 377 384 388 407 424 439 456 518 522 561 596 633 646 799 812 825 889 892 929 930 936 943 967 997 1000 1013 1022 1052 1060 1074 1082 1103 1122 1134 1142 1147 1152 1161 1170 1202 1282 1289 1297 1305 1335 1339 1344 1356 1356 1358 1381 1391 1394 1403 1414 1425 1426 1430 1431 1432 1438 1442 1444 1445 1449 1452 1458 1463 1509 2786 2804 2812 2817 2861 2891 2903 2904 2907 2917 2918 2920 2947 2951 2962 2968 2971 2976 2979 2981 2982 2992 2996 2999 3007 3071 3092", "structure_Å": "Al1 0.00 0.00 2.18; C2 0.52 1.63 3.23; H3 -0.37 2.27 3.10; H4 0.55 1.38 4.32; C5 1.75 2.49 2.89; H6 1.83 2.57 1.78; C7 1.58 3.92 3.41; H8 1.50 3.92 4.51; H9 0.68 4.39 3.00; H10 2.45 4.55 3.14; C11 3.06 1.89 3.39; H12 3.02 1.75 4.49; H13 3.91 2.55 3.16; H14 3.27 0.91 2.94; C15 1.97 -1.52 2.48; H16 3.04 -1.23 2.42; H17 1.64 -0.80 3.26; C18 1.81 -2.95 3.06; H19 1.17 -3.54 2.38; C20 1.13 -2.93 4.44; H21 0.16 -2.42 4.40; H22 0.97 -3.95 4.81; H23 1.76 -2.40 5.17; C24 3.16 -3.66 3.15; H25 3.67 -3.67 2.17; H26 3.82 -3.16 3.87; H27 3.03 -4.71 3.46; C28 -2.30 0.30 3.98; H29 -2.44 -0.07 5.00; H30 -1.72 1.23 4.04; H31 -3.28 0.56 3.55; N32 -1.58 -0.67 3.14; C33 -2.14 -1.88 3.01; C34 -3.35 -2.22 3.84; H35 -4.09 -1.42 3.77; H36 -3.82 -3.15 3.50; H37 -3.09 -2.33 4.91; N38 -1.63 -2.78 2.15; C39 -1.90 -4.19 2.49; H40 -2.89 -4.54 2.14; H41 -1.14 -4.81 1.99; H42 -1.83 -4.36 3.57; Al(s) 1.63 -1.50 0.37; Cu(s) -0.38 -0.09 -0.13; Al(s) -1.08 -2.43 0.30"}}, "notes": ["Whatever has over nine atoms other than H is in a wider cell than the rest. Each energy is taken against its own cell's clean slab.", "In RPBE the reactant lies above the free molecule at this structure, so that method's rates here mean little.", "No barrier was sought between the gas and its adsorbed state."], "run_times": ["a search for a fragment's poses with the learned potential PET-MAD (180 atoms): 3,306 s on 16 vCPUs (Intel Xeon).", "a search for a step's saddles with the learned potential PET-MAD (180 atoms): 5,573 s on 16 vCPUs (Intel Xeon).", "rev-vdW-DF2 search for a saddle and its ends in our DFT code, with the learned potential PET-MAD choosing the steps, 2 runs (180 atoms): 2,130 to 5,504 s each on 16 vCPUs (Intel Xeon).", "rev-vdW-DF2 relaxation of a slab in our DFT code (138 atoms): 83 s on 16 vCPUs (AMD EPYC).", "rev-vdW-DF2 single point on a slab in our DFT code, with a search for lower electronic states, 3 runs (138 to 180 atoms): 58 to 1,563 s each on 16 vCPUs (AMD EPYC, Intel Xeon).", "r²SCAN+rVV10 single point on a slab in our DFT code, with a search for lower electronic states, 2 runs (138 to 180 atoms): 311 to 367 s each on 16 vCPUs (AMD EPYC).", "optB88-vdW single point on a slab in our DFT code, with a search for lower electronic states, 2 runs (138 to 180 atoms): 235 to 238 s each on 16 vCPUs (Intel Xeon).", "RPBE single point on a slab in our DFT code, with a search for lower electronic states, 2 runs (138 to 180 atoms): 166 to 200 s each on 16 vCPUs (Intel Xeon).", "searches for saddles and their ends with a learned potential, and not DFT (180 atoms): 21 s on one shared H100.", "rev-vdW-DF2 force constants of an adsorbate by finite differences in our DFT code, 7 runs (180 atoms): 1,266 to 4,391 s each on 16 vCPUs (AMD EPYC, Intel Xeon)."]}